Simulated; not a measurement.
{"formula": "CsNa2Ca2F7", "space_group": "I4/mmm", "property": "effective masses", "method": {"name": "r²SCAN without spin–orbit coupling or phonons, as the bare bands' conductivity masses, averaged over each edge's carriers at 300 K", "program": "The DFT code and BoltzTraP2 26.3.1", "known_error": "We have no test on bands as narrow as its holes', whose masses depend strongly on the functional, and whose real carriers often hop as small polarons, while in our tests the electrons' masses of 12 semiconductors were 8% off HSE06's."}, "notes": ["A carrier's mass is the harmonic mean over directions.", "The distance to the next band is the least at one k-point, among the states within 0.1 eV of the edge.", "Values are capped at 50 mₑ. A heavier mass is only rough, and the interpolation's noise can make it far too light.", "Coordinates of k are in the reciprocal axes of the conventional cell.", "The remaining notes are on the crystal's structure and ground state.", "The gap of a halide in r²SCAN is typically 25 to 35% too narrow, by our tests."], "structure": {"cell": {"a": 4.513, "c": 19.023}, "sites": [["Cs", "2a", 0, 0, 0], ["Na", "4d", 0, 0.5, 0.25], ["Ca", "4e", 0, 0, 0.3827], ["F", "2b", 0, 0, 0.5], ["F", "4e", 0, 0, 0.2653], ["F", "8g", 0, 0.5, 0.1226]], "relaxed_in": "r²SCAN", "starting_structure": "a calculated one from the Alexandria database"}, "values": {"electron_mass_mₑ": 0.53, "electron_density_of_states_mass_mₑ": 0.53, "effective_density_of_conduction_states_at_300_K_per_cm3": 9.6e+18, "conduction_bottom_at": "Γ", "distance_to_the_next_conduction_band_eV": 1.11, "hole_mass_mₑ": 5.3, "hole_masses_by_direction_mₑ": {"in the ab plane": 3.5, "along c": "over 50"}, "hole_density_of_states_mass_mₑ": 9.3, "effective_density_of_valence_states_at_300_K_per_cm3": 7.1e+20, "valence_top_at": "zone-boundary point k = (0.5, 0.5, 0.5)", "distance_to_the_next_valence_band_eV": 0.0}, "ground_state": {"method": "r²SCAN", "program": "dft", "energy_above_hull_meV_per_atom": 42, "magnetic_order": "none"}, "notes_on_the_results": {"notes": ["Holes, whose edge lies at the zone-boundary point k = (0.5, 0.5, 0.5): 3.51 mₑ in the ab plane and over 7200 along c, with a harmonic mean of 5.27. Their density-of-states mass, with all bands and valleys, is 9.32 mₑ. Two bands meet at the edge, to within 5 meV."]}, "run_times": {"this_property": ["r²SCAN single point with band energies, 2 runs (12 atoms, 75 k-points): 16 s (bands at 30 k-points) and 22 s (bands at 51 k-points) on 4 vCPUs (Intel Xeon).", "r²SCAN single point with band energies, 3 runs (12 atoms, 75 k-points): from 9 s to 13 s (both of those: bands at 320 k-points) on 16 vCPUs (Intel Xeon), summing to 32 s.", "BoltzTraP2, band interpolation and Boltzmann transport (12 atoms, 7 bands, 167 irreducible k-points): 6 s on 4 vCPUs (AMD EPYC).", "Together these used 11 vCPU-minutes."]}}